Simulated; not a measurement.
{"formula": "Hg3ZnS4", "space_group": "P-43m", "property": "point defect", "of": {"defect": "F on S's site"}, "method": {"name": "HSE06 supercell at one k-point, with the atoms held where r²SCAN+rVV10 left them after a search in PBEsol, and corrected for its size", "program": "VASP 6.6.1, with our DFT code for the band gap and the permittivities, and pydefect 0.10.1 for the correction", "known_error": "Twenty donors' levels were 0.13 eV from measured ones on average, but the eight deeper than 0.1 eV were 0.3 off and the worst 1.2."}, "notes": ["Charges from +1 to −3 were calculated, in a supercell of 48 atoms whose images lie 10.0 Å apart. There, at one mean-value k-point, away from Γ, VASP relaxed 22 defect structures with PBEsol, and then, with r²SCAN+rVV10, the best at each charge that the defect held. A relaxation stops, often at its first step in the second functional, once it is predicted to gain under 4 meV more in the first or 8 meV in the second, and that gain is counted. One that runs out of steps may have up to 50 meV left. The size correction (after Kumagai and Oba) uses a static permittivity of 18.5, from our DFT code's perturbation theory with r²SCAN. That functional gives this crystal a direct gap of only 0.44 eV, so the permittivity is a rough one, from a coarse k-mesh that avoids the points of high symmetry.", "Only the nearest neighbours are listed, so longer bonds may be left out.", "A shallow level's depth isn't the hybrid's own, since the model takes its mass and permittivity from the study in r²SCAN."], "caution": "The crystal's structure or ground state is in some doubt; see the notes after the results.", "structure": {"cell": {"a": 5.757}, "sites": [["Hg", "3c", 0, 0.5, 0.5], ["Zn", "1a", 0, 0, 0], ["S", "4e", 0.2343, 0.2343, 0.2343]], "relaxed_in": "r²SCAN+rVV10", "starting_structure": "a calculated one from the Alexandria database"}, "values": {"host_band_gap_eV": 1.04, "stable_charges": [1, 0], "transition_levels": [{"charges": "+1/0", "above_valence_band_eV": 1.04, "below_conduction_band_eV": 0.0, "kind": "shallow donor"}]}, "ground_state": {"method": "r²SCAN+rVV10", "program": "our DFT code", "energy_above_hull_meV_per_atom": 42, "magnetic_order": "none"}, "notes_on_the_results": {"notes": ["VASP then ran HSE06 on three of the defect's structures and on the perfect cell, with the atoms held. Those are the states that were stable in r²SCAN or might become so, and the hybrid hasn't tested any other charge. The valence-band top is the perfect cell's highest level, moved by r²SCAN's step from its k-point to the true top, and the gap of 1.0 eV is HSE06's by our DFT code. These values leave out spin–orbit coupling, which narrows the ground state's gap by 0.04 eV.", "As the Fermi level rises through the gap, the defect's charge goes from +1 to 0. (+1/0) is shallow: no deeper state of its electron was found, and a hydrogen-like model with a calculated band mass of 0.085 free-electron masses binds it by under 0.01 eV. No negative state was found to be stable in the gap (though the crossing (+1/−1) lies only 0.37 eV inside the conduction band).", "Counting from the valence-band top, the study from r²SCAN+rVV10's energies, in the same gap, has (+1/0) shallow, under 0.01 eV from the conduction-band bottom by a hydrogen-like model.", "At a charge of +1, it has 1 Zn at 1.92 Å, where S had 1 Zn at 2.34 Å and 3 Hg at 2.55 Å (of which 3 Hg are now 2.91 to 2.97 Å away).", "The remaining notes are on the crystal's structure and ground state.", "In r²SCAN+rVV10, a gap as narrow as this crystal's is often half the real one, or less."]}, "run_times": {"this_property": ["Our DFT code, r²SCAN single point, 2 runs (8 atoms): 4 s (54 k-points) and 6 s (256 k-points) on 4 vCPUs (AMD EPYC).", "Our DFT code, r²SCAN single point with band energies, 3 runs (8 atoms): from 5 s (128 k-points, bands at 2 k-points) to 12 s (128 k-points, bands at 48 k-points) on 4 vCPUs (AMD EPYC), summing to 25 s.", "Our DFT code, HSE06 single point with band energies (8 atoms, 5×5×5 k-mesh, bands at 2 k-points): 45 s on 16 vCPUs (AMD EPYC).", "Our DFT code, r²SCAN DFPT permittivity and Born charges with their ground state (8 atoms, 54 k-points): 1.7 min on 4 vCPUs (AMD EPYC).", "Our DFT code, r²SCAN DFPT Γ-point phonons with their ground state (8 atoms, 54 k-points): 9.4 min on 4 vCPUs (AMD EPYC).", "pydefect, finite-size charge corrections, 26 runs: 2 to 3 s each on 4 vCPUs (AMD EPYC), summing to 63 s.", "Its runs, timed or not, include those on the perfect crystal, and the semilocal search for the defect's structures."]}}